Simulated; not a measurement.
{"formula": "Ti4O3F9", "space_group": "C2", "property": "dielectric response", "method": {"name": "PBEsol+U (U = 4 eV on Ti) perturbation theory, at 0 K, in its magnetic order", "program": "dft", "known_error": "In our tests of PBEsol on magnetic insulators, nearly all with a U, the electronic permittivity was typically 17% above the measured one (17 crystals, whose mean errors ran from 5 to 40%), and the static one typically 15% off, mostly too high, and at worst by about 43% (19, many measured at room temperature)."}, "notes": ["The indices and the reflectance, at normal incidence, hold well below the gap and above the vibrations, and the polarisability is by Clausius and Mossotti's relation. A single permittivity is a mean over directions, and the single index and the reflectance follow from the mean electronic permittivity. The principal indices are listed lowest first, and the birefringence is their spread.", "Tensors have x along a and y in the plane of a and b, and a Born tensor is that of the atom at its site's listed position, with a row for each direction of the field. An element's sites are numbered in the structure's order.", "The listed frequencies are harmonic, at Γ and transverse, with each degenerate set given once, and a negative one is imaginary. Stability away from Γ wasn't calculated.", "The remaining notes are on the crystal's structure and ground state.", "In our tests on five chlorides and bromides, the gap in r²SCAN with a U was up to 1.5 eV too narrow. We have tested no fluoride, whose gap may be several eV too narrow.", "r²SCAN+U can choose the wrong magnetic order, or give one to a crystal that really has none.", "A U can give moments to a compound with one d electron that really has none, as it does the metal SrVO₃, and VO₂, whose ions really pair."], "caution": "Some of these results are doubtful; see the notes after them.", "values": {"static_permittivity": null, "electronic_permittivity": 4.18, "ionic_permittivity": null, "refractive_index": 2.04, "principal_refractive_indices": [1.771, 1.865, 2.435], "birefringence": 0.663, "reflectance_below_the_gap": 0.118, "electronic_polarisability_Å3_per_formula_unit": 27.9, "static_permittivity_tensor": null, "electronic_permittivity_tensor": [[4.41, 0, -1.19], [0, 3.14, 0], [-1.19, 0, 5.0]], "born_charges_e": [{"site": "Ti1", "mean": 2.01, "tensor": [[1.08, -0.23, 4.04], [-0.47, 4.29, 0.34], [3.81, -0.15, 0.68]]}, {"site": "Ti2", "mean": 5.4, "tensor": [[4.41, 0.27, -1.85], [0.01, 4.69, -0.46], [0.35, 1.25, 7.09]]}, {"site": "O1", "mean": 2.55, "tensor": [[4.97, 0, -4.91], [0, -0.96, 0], [-6.48, 0, 3.64]]}, {"site": "O2", "mean": -1.97, "tensor": [[-0.53, 0.27, 0.14], [-0.79, -2.2, -1.1], [-1.81, -2.9, -3.19]]}, {"site": "F1", "mean": -2.05, "tensor": [[-2.61, 0, 1.82], [0, -0.58, 0], [2.7, 0, -2.95]]}, {"site": "F2", "mean": -1.33, "tensor": [[-0.53, 0.36, 0.14], [-0.8, -2.26, -1.28], [-0.47, -0.85, -1.21]]}, {"site": "F3", "mean": -1.12, "tensor": [[-2.11, 2.8, -2.48], [0.68, -1.58, 0.73], [0.25, -0.86, 0.33]]}, {"site": "F4", "mean": -1.62, "tensor": [[-0.73, -0.16, 0.08], [-0.51, -1.44, -0.78], [-1.22, -1.83, -2.7]]}, {"site": "F5", "mean": -1.62, "tensor": [[-2.78, 0.19, 1.47], [0.59, -0.72, -0.48], [0.96, 0.05, -1.34]]}], "infrared_active_frequencies_cm-1": [-867, 46, 49, 88, 103, 116, 120, 124, 139, 139, 170, 177, 189, 210, 221, 222, 227, 235, 236, 252, 255, 269, 277, 293, 303, 311, 318, 319, 336, 340, 367, 393, 398, 436, 445, 465, 467, 484, 494, 503, 503, 537, 586, 833, 890], "permittivity_that_each_adds": null, "other_optical_frequencies_cm-1": [], "highest_polar_longitudinal_frequency_cm-1": 926}, "structure": {"cell": {"a": 9.182, "b": 5.339, "c": 9.423, "beta": 109.46}, "sites": [["Ti", "4c", 0.1097, 0, 0.8804], ["Ti", "4c", 0.1213, 0.4674, 0.3635], ["O", "2a", 0, 0.924, 0], ["O", "4c", 0.0361, 0.2154, 0.2555], ["F", "2b", 0, 0.4487, 0.5], ["F", "4c", 0.0364, 0.7085, 0.7472], ["F", "4c", 0.2868, 0.7823, 0.998], ["F", "4c", 0.2163, 0.794, 0.4926], ["F", "4c", 0.2519, 1.0655, 0.7492]], "relaxed_in": "r²SCAN+U (U = 1.4 eV on Ti)", "starting_structure": "a guess, made by putting other elements into another crystal's structure, and relaxing or resizing it with learned potentials"}, "ground_state": {"method": "r²SCAN+U", "program": "dft", "energy_above_hull_meV_per_atom": 16, "magnetic_order": "ferromagnetic", "kind_of_order_is_decided_in_this_method": false}, "notes_on_the_results": {"notes": ["In PBEsol+U (U = 4 eV on Ti), a Born charge on O is over +5 e in one direction, as in very few of our runs. So the electrons may be near an instability, and these values far off.", "In r²SCAN+U the gap is under 0.3 eV, so the crystal was relaxed again in PBEsol+U, with a U of 4 eV on Ti. These results are for that crystal, and the structure that is given is the one from which it began. The new cell is 4.3% larger, and its gap on the k-mesh is 0.95 eV.", "The least direct gap is only 1.11 eV in PBEsol+U, whose gaps are usually too narrow, so the electronic permittivity and the figures that grow with it may be too large. In our tests r²SCAN's ε∞ was 7% above measurement in GaAs, but 29% in Cu₂O, whose band edge has d states.", "The static permittivity is too unsure to count as a result. A vibration at Γ is imaginary, at 867i cm⁻¹, so in PBEsol+U the crystal would distort, unless zero-point motion or heat holds it. The ions' response holds only at a minimum. Moving the atoms along the vibration at 867i cm⁻¹ would lower the space group to P1. From the electrons and the real vibrations alone, the static permittivity would be 10.0 along b, and from 11.7 to 14.6 in the plane of a and c, with a mean of 12.1. That leaves out a polar vibration that came out imaginary or at zero, so a real crystal's value may be far higher for a field along that vibration's dipole.", "The lowest optical vibration's kinetic energy is 71% O, 18% Ti and 11% F, and the highest one's 76% O and 18% Ti.", "By site, the lowest vibration's kinetic energy is 68% O1 and 17% Ti1.", "With so narrow a gap the electronic permittivity can be far off.", "The remaining notes are on the crystal's structure and ground state.", "The crystal's relaxation moved far from the starting structure.", "The magnetic order is undecided, since the lowest states are too close to rank with confidence.", "The gap depends on the order: in r²SCAN+U and on the same k-points, another state, with opposed spins and no net moment, has a gap that is 0.33 eV wider."]}, "run_times": {"this_property": ["PBEsol+U single point (16 atoms, 50 k-points, spin-polarised): 22 s on 4 vCPUs (Intel Xeon).", "PBEsol+U single point, 2 runs (16 atoms, 192 k-points, spin-polarised): 23 s each on 16 vCPUs (Intel Xeon).", "PBEsol+U relaxation (16 atoms, 96 k-points, spin-polarised, 7 steps): 28 s on 16 vCPUs (Intel Xeon).", "PBEsol+U single point with band energies, 3 runs (16 atoms, 192 k-points, spin-polarised): from 14 s (bands at 15 k-points) to 59 s (bands at 162 k-points) on 16 vCPUs (Intel Xeon), summing to 91 s.", "PBEsol+U DFPT Γ-point phonons, permittivity and Born charges with their ground state (16 atoms, 108 k-points, 720-point k-mesh for the field's response in a reduced basis, spin-polarised): 23 min on 32 vCPUs (Intel Xeon).", "Together these used 13 vCPU-hours."]}}